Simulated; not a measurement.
{"formula": "Nd3N2SeBr", "space_group": "Pnma", "property": "Bader charges", "method": {"name": "r²SCAN+rVV10, with Bader's analysis of the density", "program": "our DFT code", "known_error": "In our tests on ten compounds of lanthanides with 4f in the core, our DFT code's charge on the lanthanide was 0.03 to 0.08 e higher than VASP's, and no other element's differed by more."}, "notes": ["Sites are numbered by element in the order of the structure's list, and are given only where an element's atoms differ by 0.05 e or more.", "A Bader charge is not an oxidation state: in a salt it's usually smaller, and in an alloy it also counts how the atoms share the space.", "Our own script averages the atoms' charges, and gives any maximum of the density on a bond between two like atoms of a non-metal or metalloid to those atoms.", "The remaining notes are on the crystal's structure and ground state.", "Nd is calculated as trivalent, with its 4f electrons held in the core, so their moment and levels are left out. Its PAW file is pslibrary's, regenerated with an added f projector that was set by agreement with VASP.", "The gap in r²SCAN+rVV10 is typically 20 to 30% too narrow, by our tests."], "values": {"mean_charges_e": {"Nd": 1.86, "N": -1.71, "Se": -1.36, "Br": -0.81}, "charges_of_unlike_sites_e": {"Nd1": 1.9, "Nd2": 1.88, "Nd3": 1.81}, "mean_basin_volumes_Å3": {"Nd": 20.5, "N": 17.4, "Se": 38.8, "Br": 35.3}}, "structure": {"cell": {"a": 13.19, "b": 4.099, "c": 12.599}, "sites": [["Nd", "4c", 0.0225, 0.25, 0.1151], ["Nd", "4c", 0.1981, 0.25, 0.8445], ["Nd", "4c", 0.4108, 0.25, 0.1101], ["N", "4c", 0.0528, 0.25, 0.9331], ["N", "4c", 0.3567, 0.25, 0.2721], ["Se", "4c", 0.4352, 0.25, 0.8539], ["Br", "4c", 0.257, 0.25, 0.5593]], "relaxed_in": "r²SCAN+rVV10", "starting_structure": "a calculated one from the Materials Project"}, "ground_state": {"method": "r²SCAN+rVV10", "program": "our DFT code", "energy_above_hull_meV_per_atom": 98, "magnetic_order_without_4f_moments": "none"}, "run_times": {"this_property": ["Our DFT code, r²SCAN+rVV10 single point with Bader charges (28 atoms, 81 k-points): 31 s on 16 vCPUs (AMD EPYC)."]}}